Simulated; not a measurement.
{"formula": "LuInF6", "space_group": "Fm-3m", "property": "electric field gradients and quadrupole couplings", "method": {"name": "r²SCAN", "program": "dft", "known_error": "In our tests on 74 crystals, 83 quadrupole couplings of various elements lay typically 10% from the measured ones, and within 25% four times in five, though small ones can be far off."}, "notes": ["The gradients are for atoms at rest. Vzz is the tensor's principal value of largest size.", "Spin–orbit coupling is left out, which can move the gradients at and beside Lu and In. In our tests it moved some heavy elements' by next to nothing, and Bi's in Bi₂Se₃ by over half.", "The remaining notes are on the crystal's structure and ground state.", "The gap of a halide in r²SCAN is typically 25 to 35% too narrow, by our tests."], "structure": {"cell": {"a": 8.401}, "sites": [["Lu", "4a", 0, 0, 0], ["In", "4b", 0.5, 0.5, 0.5], ["F", "24e", 0.2533, 0, 0]], "relaxed_in": "r²SCAN", "starting_structure": "a calculated one, made by putting other elements into a structure from the Materials Project or the Crystallography Open Database and relaxing it with the learned potential PET-OMat"}, "values": {"sites": {"Lu": {"Vzz_1e21_V_per_m2": 0.0}, "In": {"Vzz_1e21_V_per_m2": 0.0}, "F": {"Vzz_1e21_V_per_m2": 9.43, "asymmetry": 0.0, "Vzz_axis": "along ⟨100⟩ (along its bonds to In and Lu)"}}}, "ground_state": {"method": "r²SCAN", "program": "dft", "energy_above_hull_meV_per_atom": 41, "magnetic_order": "none"}, "notes_on_the_results": {"notes": ["Among the atoms of F, Vzz lies along 3 different directions.", "By Löwdin's projections, F's p orbital along the axis of Vzz holds 1.79 electrons, and the two across it 1.92 each on average. These counts move charge from anions to cations, so they compare only between sites with like neighbours, and to about 0.03 electron. In our tests an imbalance of under 0.2 electron followed the gradient poorly."]}, "run_times": {"this_property": ["r²SCAN single point with electric field gradients (8 atoms, 7×7×7 k-mesh): 8 s on 4 vCPUs (Intel Xeon).", "r²SCAN single point (8 atoms, 7×7×7 k-mesh): 10 s on 4 vCPUs (Intel Xeon).", "Together these used 72 vCPU-seconds."]}}